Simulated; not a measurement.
{"formula": "SrVHTeO6", "space_group": "P2_1/c", "property": "surface energy and band edges", "of": {"face": "(0 0 1)", "termination": "H, with O (out of TeO) at 0.18 Å, O at 1.70 Å, O at 1.79 Å, Te (out of TeO) at 2.02 Å and VO at 2.76 Å beneath it as cut"}, "method": {"name": "r²SCAN on a slab, with HSE06 for the band edges that are marked so", "program": "dft", "known_error": "In our tests on ten faces, ionisation energies were on average 0.4 eV off in HSE06 and 0.8 in r²SCAN, and up to 1.1 and 1.7 too low (MgO), and seven faces' affinities 0.3 and 0.4 eV off on average, and up to 0.9 and 1.2; the surface energy is untested."}, "notes": ["The band edges are the crystal's own, and leave out the face's states in the gap.", "The cut isn't flat, but goes round some atoms.", "The slab is bare and stoichiometric. A learned potential (PET-OMat) chose its cut and starting positions, from which r²SCAN relaxed it, with its middle held. A reconstruction may have been missed.", "The values leave out spin–orbit coupling.", "The remaining notes are on the crystal's structure and ground state.", "In our tests on thirteen oxides of pentavalent V, the gap in r²SCAN was from 13% narrower than the measured one to 30% wider, and more often wider."], "structure": {"cell": {"a": 7.011, "b": 6.848, "c": 12.049, "beta": 101.08}, "sites": [["Sr", "4e", 0.0958, 0.0201, 0.3377], ["V", "4e", 0.3429, 0.1605, 0.6407], ["H", "4e", 0.0844, 0.5409, 0.4075], ["Te", "4e", 0.3055, 0.6592, 0.5784], ["O", "4e", 0.0855, 0.6377, 0.641], ["O", "4e", 0.1648, 0.661, 0.4224], ["O", "4e", 0.2109, 0.1922, 0.7399], ["O", "4e", 0.22, 0.5178, 0.0516], ["O", "4e", 0.3487, 0.1239, 0.0591], ["O", "4e", 0.4371, 0.5751, 0.8024]], "relaxed_in": "r²SCAN", "starting_structure": "a calculated one from the Materials Cloud three-dimensional crystals database, as copied in the data set Massive Atomic Diversity", "slab": {"atoms": 80, "thickness_A": 23.6, "surface_cell": {"a": 6.85, "b": 7.01, "gamma": 90.0}}}, "values": {"surface_energy_J_per_m2": 0.43, "ionisation_energy_eV": 7.15, "electron_affinity_eV": 3.49, "ionisation_energy_hse06_eV": 7.75, "electron_affinity_hse06_eV": 3.08, "gap_at_face_eV": 3.42, "filled_surface_states_above_valence_top_eV": 0.24, "tensile_surface_stress_averaged_over_directions_N_per_m": 0.4, "outer_atoms_move_out_from_slab_middle_A": {"H": 0.18}}, "ground_state": {"method": "r²SCAN", "program": "dft", "energy_above_hull_meV_per_atom": 0, "magnetic_order": "none"}, "notes_on_the_results": {"notes": ["The cut breaks 8.3 Sr–O (2.57 to 2.67 Å) bonds per nm², besides 4.2 H–O (1.73 Å) contacts, for the two new faces together.", "Another cut of this face gives 0.39 J/m²."]}, "run_times": {"this_property": ["The learned potential PET-OMat, first guess at the structure, which DFT may not use (40 atoms): 16 s on 4 vCPUs (AMD EPYC).", "The learned potential PET-OMat, screening and relaxations of candidate slabs, 4 runs: from 4.9 min (at most 128 atoms, 1 face) to 20 min (at most 128 atoms, 12 faces) on 16 vCPUs (AMD EPYC), summing to 40 min.", "r²SCAN relaxation in a fixed cell, 10 runs (cell with vacuum): from 25 s (40 atoms, 9 k-points, 7 steps) to 2.8 min (120 atoms, 6 k-points, 6 steps) on 16 vCPUs (Intel Xeon), summing to 15 min.", "r²SCAN single point, 16 runs: from 9 s (40 atoms, 24 k-points) to 2.1 min (120 atoms, 6 k-points, cell with vacuum) on 16 vCPUs (Intel Xeon), summing to 9.4 min.", "r²SCAN single point, 2 runs (40 atoms, 4 k-points, cell with vacuum): 28 to 29 s each on 4 vCPUs (Intel Xeon).", "r²SCAN single point with band energies, 5 runs (cell with vacuum): from 67 s (80 atoms, 9 k-points, bands at 20 k-points) to 3.1 min (120 atoms, 6 k-points, bands at 14 k-points) on 16 vCPUs (Intel Xeon), summing to 10 min.", "r²SCAN single point with band energies, 2 runs (40 atoms, 12 k-points, bands at 1 k-point): 27 s each on 4 vCPUs (Intel Xeon).", "HSE06 single point with band energies (40 atoms, 12 k-points, bands at 3 k-points): 53 s on 16 vCPUs (Intel Xeon).", "HSE06 single point, 5 runs (cell with vacuum): from 68 s (40 atoms, 4 k-points) to 2.0 min (80 atoms, 2 k-points) on 16 vCPUs (Intel Xeon), summing to 7.2 min.", "Together these used 22 vCPU-hours.", "These runs were for 5 cuts of its faces together."]}}